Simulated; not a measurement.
{"formula": "SrSc2In3", "space_group": "P4/mmm", "property": "orbital make-up of the electronic states", "method": {"name": "r²SCAN, with Löwdin's projections of the states", "program": "our DFT code", "known_error": "In our tests on 61 crystals, our DFT code and VASP agreed within 0.05 eV on a centre and 1 point on a share nine times in ten, but another choice of orbitals often changes a share by 10 to 60% of itself, and typically moves a centre by 0.1 eV, or by 0.3 for an early metal's d and 0.7 for a metal's p."}, "notes": ["Our DFT code projects the states on free atoms' orbitals, made orthogonal by Löwdin's method, and our own script averages over energy, so counts and shares are approximate.", "A shell's centre is the mean energy of the middle 80% of its filled states, over all its element's atoms, and its marks are the means around their 10% and 90% points. Its count includes its share of the bonds, so a formally empty shell has one too.", "Energies are from the Fermi level, and states are counted down to −17 eV. A shell may have gaps between its marks, so its centre is a mean and needn't be a level. Weight in a distant band can pull a mark far out, and the centre too.", "Densities of states are of both spins, and are converged to about 5%, except beside narrow peaks and in dips. Those at the Fermi level are averaged over about 0.1 eV, so beside a steep edge they take in its tail.", "The rest of the states lies in shells that aren't named, such as most elements' outer s, or in no orbital, as between the atoms. Most metals' empty p shells aren't projected on, so their neighbours' counts and shares take in part of that weight.", "The empty d shell of Sr is projected on for the shares, and not for the counts.", "The d shells of Sr and Sc are wide enough to take in part of the neighbours' states, so their weight in the filled states and at the Fermi level can be too high.", "These states are calculated without spin–orbit coupling, which would split In 5p."], "structure": {"cell": {"a": 3.679, "c": 11.318}, "sites": [["Sr", "1a", 0, 0, 0], ["Sc", "2g", 0, 0, 0.3503], ["In", "1d", 0.5, 0.5, 0.5], ["In", "2h", 0.5, 0.5, 0.2039]], "relaxed_in": "r²SCAN", "starting_structure": "a calculated one from the Alexandria database"}, "values": {"filled_shells": {"Sc 3d": {"electrons_per_atom": 1.8, "centre_eV": -1.7, "lower_mark_eV": -5.1, "upper_mark_eV": -0.2}, "In 5s": {"electrons_per_atom": 1.3, "centre_eV": -5.72, "lower_mark_eV": -7.6, "upper_mark_eV": -2.6}, "In 5p": {"electrons_per_atom": 2.5, "centre_eV": -2.24, "lower_mark_eV": -5.6, "upper_mark_eV": -0.6}}, "states_at_the_fermi_level_per_eV_per_atom": 0.65, "mean_states_per_eV_per_atom_in_ranges_from_the_fermi_level": {"−1.5 to 0 eV": 0.52, "−0.3 to 0 eV": 0.5, "0 to 0.3 eV": 0.76, "0 to 1.5 eV": 1.09}, "shares_at_the_fermi_level_percent": {"Sc 3d": 58, "In 5p": 20, "Sr 4d": 12, "In 5s": 4, "the rest": 6}, "states_at_the_fermi_level_per_eV_per_atom_of_its_element": {"Sr 4d": 0.46, "Sc 3d": 1.14, "In 5s": 0.057, "In 5p": 0.26}}, "ground_state": {"method": "r²SCAN", "program": "our DFT code", "energy_above_hull_meV_per_atom": 54, "magnetic_order": "none"}, "notes_on_the_results": {"notes": ["Within 1.5 eV of the Fermi level the density of states, per eV and atom and averaged over about 0.1 eV, is highest (1.49) at +1.25 eV. Within 1.5 eV of the Fermi level it is lowest (0.47) at −0.30 eV."]}, "run_times": {"this_property": ["Our DFT code, r²SCAN single point with density of states, 2 runs (6 atoms, 400 k-points, 1,944-point k-mesh for the density of states): 36 to 41 s each on 4 vCPUs (AMD EPYC).", "Of these, the runs added for the analysis of the shells (methods run: r²SCAN) used 2.7 vCPU-minutes.", "Of these, the runs added for the analysis of the Fermi level (methods run: r²SCAN) used 2.4 vCPU-minutes.", "A calculation may also rest on runs that weren't added for it."]}}